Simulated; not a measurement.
{"formula": "Li4PuO4", "space_group": "C2/m", "property": "effective masses", "method": {"name": "r²SCAN without spin–orbit coupling or phonons, as the bare bands' conductivity masses, averaged over each edge's carriers at 300 K", "program": "The DFT code and BoltzTraP2 26.3.1"}, "notes": ["A carrier's mass is the harmonic mean over directions.", "The distance to the next band is the least at one k-point, among the states within 0.1 eV of the edge.", "The masses are averaged over magnetic domains.", "The moments are held in their order, which a real crystal may have lost at 300 K. Another order, even of nearly the same energy, can halve or double a heavy mass.", "Values are capped at 50 mₑ. A heavier mass is only rough, and the interpolation's noise can make it far too light.", "In reality an actinide's 5f bands are much changed by spin–orbit coupling and by correlation, which are left out, so the figures for any edge that is made of them are only a rough guide.", "The remaining notes are on the crystal's structure and ground state.", "A partly filled 5f shell has several states in r²SCAN, and a calculation can end in one that is up to 0.1 eV per atom above the lowest, with another gap and another ranking of the magnetic orders.", "r²SCAN puts the filled 5f levels of plutonium too high and the empty ones too low, so the real gap may be much wider than r²SCAN's, as it was by 1.5 to 2 eV in our tests of three dioxides.", "With spin–orbit coupling a gap in r²SCAN is usually too narrow, so it needn't be nearer the real one than the gap without.", "r²SCAN can choose the wrong magnetic order, or give one to a crystal that really has none."], "caution": "Some of these results are doubtful; see the notes after them.", "values": {"electron_mass_mₑ": 11, "electron_masses_by_direction_mₑ": {"along b": 4.3, "at 7° from a": 26, "at 7° from the normal to the ab plane": "over 50"}, "electron_density_of_states_mass_mₑ": 12, "effective_density_of_conduction_states_at_300_K_per_cm3": 1e+21, "distance_to_the_next_conduction_band_of_its_spin_eV": 0.1, "hole_mass_mₑ": 21, "hole_masses_by_direction_mₑ": {"at 12° from the normal to the ab plane": 9.0, "along b": 46, "at 12° from a": "over 50"}, "hole_density_of_states_mass_mₑ": 17, "effective_density_of_valence_states_at_300_K_per_cm3": 1.7e+21, "distance_to_the_next_valence_band_of_its_spin_eV": 0.12}, "structure": {"cell": {"a": 10.291, "b": 3.273, "c": 7.566, "beta": 124.19}, "sites": [["Li", "4i", 0.1992, 0, 0.8117], ["Li", "4i", 0.3548, 0, 0.6075], ["Pu", "2a", 0, 0, 0], ["O", "4i", 0.2193, 0, 0.3063], ["O", "4i", 0.4157, 0, 0.1189]], "relaxed_in": "r²SCAN", "starting_structure": "a calculated one from the Alexandria database"}, "ground_state": {"method": "r²SCAN", "program": "dft", "energy_above_hull_meV_per_atom": 98, "magnetic_order": "antiferromagnetic"}, "notes_on_the_results": {"notes": ["Electrons: 4.32 mₑ along b, 26.5 at 7° from a and 120 at 7° from the normal to the ab plane, with a harmonic mean of 10.8. Their density-of-states mass, with all bands and valleys, is 11.8 mₑ. At the edge's own wavevector, the next band of its spin lies 0.33 eV higher. Among the states within 0.1 eV of the edge, that vertical distance falls to about 0.10 eV.", "Holes: 9.01 mₑ at 12° from the normal to the ab plane, 45.8 along b and 130 at 12° from a, with a harmonic mean of 21.4. Their density-of-states mass, with all bands and valleys, is 16.5 mₑ. At the edge's own wavevector, the next band of its spin lies 0.29 eV lower. Among the states within 0.1 eV of the edge, that vertical distance falls to about 0.12 eV.", "HSE06 puts a band edge in another valley, so the masses may differ from these.", "The gap of these bands, 1.48 eV, is well under HSE06's, 3.53, so their edges may be other states than the real ones, or have other shapes.", "The magnetic cell is twice as large as the crystal's primitive cell. That folds the bands, so the next band can be the same one, brought from another wavevector.", "The remaining notes are on the crystal's structure and ground state.", "The ground state's moments on plutonium are the spins alone, without the orbital moments that spin–orbit coupling brings. The real moments on plutonium, and their order, may be quite different, or they may vanish."], "on_the_method": {"known_error": "We have no test on magnets or on bands as narrow as its electrons' and holes', whose masses depend strongly on the functional, and whose real carriers often hop as small polarons."}}, "run_times": {"this_property": ["r²SCAN single point with band energies, 4 runs (18 atoms, 210 k-points, spin-polarised): from 50 s (bands at 141 k-points) to 71 s (bands at 320 k-points) on 16 vCPUs (Intel Xeon), summing to 3.9 min.", "BoltzTraP2, band interpolation and Boltzmann transport (18 atoms, 14 bands, 411 irreducible k-points): 8 s on 4 vCPUs (AMD EPYC).", "Together these used 63 vCPU-minutes."]}}